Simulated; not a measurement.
{"formula": "YBi(PO4)2", "space_group": "I-4m2", "property": "point defect", "of": {"defect": "O vacancy", "site": ["O", "8i", 0.3247, 0, 0.0966]}, "method": {"name": "HSE06 supercell at one k-point, with the atoms held where r²SCAN left them after a search in PBEsol, and corrected for its size", "program": "VASP 6.6.1, with our DFT code for the band gap and the permittivities, and pydefect 0.10.1 for the correction", "known_error": "Seven anion vacancies' levels were 0.5 eV from measured ones on average."}, "notes": ["Only the nearest neighbours are listed, so longer bonds may be left out.", "The remaining notes are on the crystal's structure and ground state.", "With spin–orbit coupling a gap in r²SCAN is usually too narrow, so it needn't be nearer the real one than the gap without."], "caution": "Some of these results are doubtful; see the notes after them.", "values": {"host_band_gap_eV": 6.24, "stable_charges": [2, 0, -1, -2], "further_charges_may_be_stable": true, "transition_levels": [{"charges": "+2/0", "above_valence_band_eV": 2.9, "below_conduction_band_eV": 3.34}, {"charges": "0/-1", "above_valence_band_eV": 4.99, "below_conduction_band_eV": 1.26}, {"charges": "-1/-2", "above_valence_band_eV": 5.29, "below_conduction_band_eV": 0.95}]}, "structure": {"cell": {"a": 7.015, "c": 6.11}, "sites": [["Y", "2a", 0, 0, 0], ["Bi", "2c", 0, 0.5, 0.25], ["P", "2b", 0, 0, 0.5], ["P", "2d", 0, 0.5, 0.75], ["O", "8i", 0.1696, 0, 0.6606], ["O", "8i", 0.3247, 0, 0.0966]], "relaxed_in": "r²SCAN", "starting_structure": "a calculated one, made by putting other elements into a structure from the Materials Project or the Crystallography Open Database and relaxing it with the learned potential PET-OMat"}, "ground_state": {"method": "r²SCAN", "program": "our DFT code", "energy_above_hull_meV_per_atom": 22, "magnetic_order": "none"}, "notes_on_the_results": {"notes": ["Charges from +2 to −4 were calculated, in a supercell of 72 atoms whose images lie 9.9 Å apart. There, at one mean-value k-point, away from Γ, VASP relaxed 15 defect structures with PBEsol, and then, with r²SCAN, the best at each charge that the defect held. A relaxation stops, often at its first step in the second functional, once it is predicted to gain under 4 meV more in the first or 8 meV in the second, and that gain is counted. One that runs out of steps may have up to 50 meV left. The size correction (after Kumagai and Oba) uses a static permittivity of 13.4 to 16.6 by axis. Of two sites it is on the one that is lowest at a charge of +2, by 0.28 eV in PBEsol. Its other charges were started only there, and on another site its levels may differ.", "VASP then ran HSE06 on seven of the defect's structures and on the perfect cell, with the atoms held. Those are the states that were stable in r²SCAN or might become so, and the hybrid hasn't tested any other charge. The valence-band top is the perfect cell's highest level, moved by r²SCAN's step from its k-point to the true top, and the gap of 6.2 eV is HSE06's by our DFT code. These values leave out spin–orbit coupling, which narrows the ground state's gap by 1.26 eV.", "The study in r²SCAN has these doubts. A charge more negative than −2 would be unusual for this defect, and isn't counted. Whether a charge more negative than −2 is stable isn't known, since that turns on an energy that this method can't give. The hybrid ran only on its structures, so a level beside a charge of −3 isn't settled here either.", "As the Fermi level rises through the gap, the defect's charge seems to go from +2 to 0, then −1, then −2, then −3, then −4. (+2/0) lies 2.90 eV above the valence-band top and 3.34 eV below the conduction-band bottom. It takes more than one electron at once (negative U), and there the charge +1 lies 0.72 eV higher. (0/−1) lies 4.99 eV above the valence-band top and 1.26 eV below the conduction-band bottom. (−1/−2) lies 5.29 eV above the valence-band top and 0.95 eV below the conduction-band bottom. (−2/−3) isn't settled, and came out 6.15 eV above the valence-band top and 0.09 eV below the conduction-band bottom. (−3/−4) isn't settled, and came out 6.22 eV above the valence-band top and 0.02 eV below the conduction-band bottom.", "Counting from the valence-band top, the study from r²SCAN's energies, in the same gap, has (+2/0) at 2.71 eV; (0/−1) at 5.00 eV; (−1/−2) at 5.39 eV; (−2/−3) at 6.08 eV; (−3/−4) at 6.13 eV. Not all of that study's levels are settled.", "At a charge of +2, one P atom nearby moves 1.0 Å away from the site, and then has 4 O at 1.51 to 1.67 Å. At a charge of 0, its nearest P (at first 1.55 Å away) moves about 0.1 Å inwards. At a charge of −1, with one unpaired electron and 58% of the atoms' spin on one Bi, its nearest P (at first 1.55 Å away) moves by under 0.05 Å on average. At a charge of −2, its nearest P (at first 1.55 Å away) moves about 0.05 Å outwards. At a charge of −3, with one unpaired electron and 71% of the atoms' spin on one Y and one Bi, its nearest P (at first 1.55 Å away) moves about 0.25 Å inwards.", "At a charge of −3, HSE06 leaves a force of 0.8 eV/Å, net of any in the perfect cell, on an atom, so that state might gain up to some tenths of an eV by relaxing.", "That near the conduction-band bottom, and at so high a charge, (−2/−3) and (−3/−4) may not lie in the gap at all, given the error of the correction for the cell's size. At a charge of −3 or −4 the defect has more electrons than its kind usually holds. The extra electrons may be trapped on the host's atoms beside it, and no run shows whether they would be lower if trapped far away.", "In the study in r²SCAN, the last electron at a charge of −2 is bound hardly more deeply, if at all, than one that traps itself in the perfect crystal, which gains 0.95 eV with its self-interaction avoided. So it may belong or pass to the host, and that charge may not be stable. In such a compound of Bi, HSE06's gap may be too wide as well as too narrow, and the levels' depths err with it.", "The remaining notes are on the crystal's structure and ground state.", "Without spin–orbit coupling, a wide gap in r²SCAN of an oxide of Bi is typically within about 10% of the measured edge of absorption."]}, "run_times": {"this_property": ["Our DFT code, r²SCAN single point (12 atoms, 4×4×4 k-mesh): 8 s on 4 vCPUs (AMD EPYC).", "Our DFT code, HSE06 single point with band energies (12 atoms, 32 k-points, bands at 2 k-points): 12 s on 16 vCPUs (AMD EPYC).", "Our DFT code, r²SCAN single point with band energies (12 atoms, 5×5×5 k-mesh, bands at 4 k-points): 9 s on 4 vCPUs (Intel Xeon).", "Our DFT code, r²SCAN DFPT Γ-point phonons, permittivity and Born charges with their ground state (12 atoms, 4×4×4 k-mesh, further k-points of its own for the field's response): 21 s on 16 vCPUs (AMD EPYC).", "pydefect, finite-size charge corrections, 25 runs: 1 to 4 s each on 4 vCPUs, summing to 61 s.", "Its runs, timed or not, include those on the perfect crystal, and the semilocal search for the defect's structures."]}}